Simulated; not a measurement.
{"formula": "Ca3RhCu", "space_group": "Pmmn", "property": "electric field gradients and quadrupole couplings", "method": {"name": "r²SCAN", "program": "dft", "known_error": "In our tests on 74 crystals, 83 quadrupole couplings of various elements lay typically 10% from the measured ones, and within 25% four times in five, though small ones can be far off."}, "notes": ["The gradients are for atoms at rest. Vzz is the tensor's principal value of largest size. A coupling is the size of eQVzz/h, for the isotope's tabulated quadrupole moment Q (Stone, IAEA, INDC(NDS)-0833, 2021). A site's number counts its element's sites in the structure's order."], "caution": "Some of these results are doubtful; see the notes after them.", "values": {"sites": {"Ca1": {"Vzz_1e21_V_per_m2": 4.39, "asymmetry": 0.48, "isotope": "43Ca", "quadrupole_coupling_size_MHz": 4.33, "highest_NQR_line_MHz": 0.906}, "Ca2": {"Vzz_1e21_V_per_m2": 1.25, "asymmetry": 0.18, "isotope": "43Ca", "quadrupole_coupling_size_MHz": 1.24, "highest_NQR_line_MHz": 0.264}, "Rh": {"Vzz_1e21_V_per_m2": 4.73, "asymmetry": 0.07}, "Cu": {"Vzz_1e21_V_per_m2": 3.81, "asymmetry": 0.63, "Vzz_axis": "along a", "isotope": "63Cu", "quadrupole_coupling_size_MHz": 20.3, "highest_NQR_line_MHz": 10.8}}}, "structure": {"origin_choice": 2, "cell": {"a": 4.247, "b": 9.18, "c": 6.466}, "sites": [["Ca", "2a", 0.25, 0.25, 0.2488], ["Ca", "4e", 0.25, 0.0554, 0.7258], ["Rh", "2b", 0.25, 0.75, 0.4482], ["Cu", "2b", 0.25, 0.75, 0.0688]], "relaxed_in": "r²SCAN", "starting_structure": "a calculated one from the Alexandria database"}, "ground_state": {"method": "r²SCAN", "program": "dft", "energy_above_hull_meV_per_atom": 48, "magnetic_order": "none"}, "notes_on_the_results": {"notes": ["By Löwdin's projections, Cu's d orbitals hold 9.77 electrons, and dxy + dx²−y² − (dxz + dyz)/2 − dz² is 0.00, with z along the axis of Vzz. These counts move charge from anions to cations, so they compare only between sites with like neighbours, and to about 0.03 electron. A positive imbalance makes Vzz more positive, but uneven p orbitals, which aren't counted, often outweigh it.", "At Ca1, Ca2 and Rh, a coarser mesh of k-points may change the gradient by up to a quarter, or by 0.04 × 10²¹ V/m² where it is small."]}, "run_times": {"this_property": ["r²SCAN single point with electric field gradients, 2 runs (10 atoms): 16 s (700 k-points) and 31 s (1,512 k-points) on 16 vCPUs (AMD EPYC).", "r²SCAN single point (10 atoms, 360 k-points): 42 s on 4 vCPUs (AMD EPYC).", "Together these used 15 vCPU-minutes."]}}